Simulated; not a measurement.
{"formula": "Cu0.375Ag0.625AlS2", "space_group": "I-42d", "property": "random alloy", "of": {"alloy": "Cu1-xAgxAlS2", "x": 0.625}, "method": {"name": "r²SCAN on a special quasirandom cell of 128 atoms, at 0 K and without the entropy of mixing; the gap is HSE06's without spin–orbit coupling, self-consistent on one k-point, plus what a dense mesh adds in the end members, and with degenerate band edges averaged", "program": "The DFT code, and icet 4.0 for the arrangement", "known_error": "In our tests on 14 alloys of tetrahedral semiconductors, the gap (with spin–orbit coupling, where that was calculated) was on average 0.2 eV narrower than the measured one (mostly at low temperature); outside the nitrides the bowing was on average 0.1 eV off, and usually too small; and six alloys' interaction parameters lay on average 0.03 eV from those fitted to phase diagrams, usually above."}, "notes": ["The distances are means over each shared site's 4 nearest atoms.", "The formation energy is relative to fcc Ag, fcc Cu, fcc Al and orthorhombic S₈.", "Our list of phases has no other structure of this formula, so none was compared."], "values": {"band_gap_eV": 2.98, "band_gap_with_spin_orbit_eV": 2.97, "gap_type": "direct", "valence_top_at": "Γ", "conduction_bottom_at": "Γ", "bowing_at_this_x_eV": 0.79, "end_members_gaps_in_this_structure_eV": {"CuAlS2": 3.16, "AgAlS2": 3.16}, "mixing_energy_meV_per_atom": 12.7, "interaction_parameter_eV_per_shared_site": 0.216, "formation_energy_eV_per_atom": -0.922, "density_g_per_cm3": 3.77, "volume_Å3_per_atom": 20.1, "volume_above_vegards_law_percent": -0.2, "mean_nearest_neighbour_distances_Å": {"Cu–S": 2.34, "Ag–S": 2.54}}, "structure": {"cell": {"a": 5.541, "c": 10.471}, "sites": [[{"Cu": 0.375, "Ag": 0.625}, "4a", 0, 0, 0], ["Al", "4b", 0, 0, 0.5], ["S", "8d", 0.2809, 0.25, 0.125]], "relaxed_in": "r²SCAN", "starting_structure": "one between the relaxed CuAlS2 and AgAlS2, both begun in the structure of CuAlS2, which is a measured one from the Crystallography Open Database"}, "ground_state": {"method": "r²SCAN", "program": "dft", "energy_above_hull_meV_per_atom": 13}, "notes_on_the_results": {"notes": ["The structure is the supercell's average, in CuAlS2's symmetry, and the atoms lie up to 0.25 Å from its sites. A learned potential took the relaxation's first steps, and DFT finished it."]}, "run_times": {"this_property": ["r²SCAN single point, 7 runs (8 atoms): from 7 s (75 k-points, spin-polarised) to 10 s (245 k-points) on 4 vCPUs (AMD EPYC), summing to 57 s.", "r²SCAN relaxation, 3 runs (8 atoms): from 7 s (36 k-points, 5 steps) to 10 s (75 k-points, 4 steps) on 4 vCPUs (AMD EPYC), summing to 26 s.", "r²SCAN relaxation (128 atoms, 2×2×2 k-mesh, 4 steps): 1.9 min on 16 vCPUs (AMD EPYC).", "r²SCAN single point with band energies, 6 runs (8 atoms): from 6 s (75 k-points, bands at 11 k-points) to 11 s (75 k-points, bands at 61 k-points) on 4 vCPUs (AMD EPYC), summing to 45 s.", "r²SCAN single point with band energies (128 atoms, 1 k-point, bands at 9 k-points): 1.8 min on 16 vCPUs (AMD EPYC).", "The learned potential PET-MAD, first guess at the structure, which DFT may not use (8 atoms): 14 s on 4 vCPUs (AMD EPYC).", "The learned potential PET-MAD, relaxations of the shaken end members, with the choice of their supercell (128 atoms): 51 s on 4 vCPUs (Intel Xeon).", "HSE06 single point with band energies, 4 runs (8 atoms, bands at 4 k-points): from 13 s (75 k-points) to 21 s (16 k-points) on 16 vCPUs (AMD EPYC), summing to 68 s.", "icet and the learned potential PET-MAD, search for a special quasirandom structure, and its relaxation to start DFT from (128 atoms): 75 s on 4 vCPUs (Intel Xeon).", "r²SCAN+SOC single point with band energies, 2 runs (8 atoms, 16 k-points, bands at 4 k-points): 11 to 13 s each on 4 vCPUs (AMD EPYC).", "HSE06 single point with unfolded bands (128 atoms, 1 k-point, bands at 3 k-points): 25 min on 32 vCPUs (AMD EPYC).", "Together these used 15 vCPU-hours.", "Its runs, timed or not, include those on its pure end members."]}}